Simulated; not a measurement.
{"formula": "U(PO4)(OH)", "space_group": "Cmce", "property": "effective masses", "method": {"name": "r²SCAN+U without spin–orbit coupling or phonons, as the bare bands' conductivity masses, averaged over each edge's carriers at 300 K", "program": "The DFT code and BoltzTraP2 26.3.1"}, "notes": ["A carrier's mass is the harmonic mean over directions.", "The distance to the next band is the least at one k-point, among the states within 0.1 eV of the edge.", "The moments are held in their order, which a real crystal may have lost at 300 K. Another order, even of nearly the same energy, can halve or double a heavy mass.", "Values are capped at 50 mₑ. A heavier mass is only rough, and the interpolation's noise can make it far too light.", "These masses can depend strongly on the U, and with the same U two codes differed by a quarter in one of our tests. Real carriers in such a crystal may hop as small polarons, which are left out.", "In reality an actinide's 5f bands are much changed by spin–orbit coupling and by correlation, which are left out, so the figures for any edge that is made of them are only a rough guide.", "The remaining notes are on the crystal's structure and ground state.", "The ground state's moments on uranium are the spins alone, without the orbital moments that spin–orbit coupling brings. The real moments on uranium, and their order, may be quite different, or they may vanish.", "In our tests on UO₂, CeO₂ and CeF₃, the gap in r²SCAN+U was about 1 to 3 eV too narrow (against the measured gaps in Chen and Kaltsoyannis, J. Phys. Chem. C 126, 11426, 2022; Lukens et al., Chemical Science, 2023; and Itoh et al., Journal of Luminescence, 2009).", "With spin–orbit coupling a gap in r²SCAN+U is usually too narrow, so it needn't be nearer the real one than the gap without.", "r²SCAN+U can choose the wrong magnetic order, or give one to a crystal that really has none."], "caution": "Some of these results are doubtful; see the notes after them.", "structure": {"cell": {"a": 7.013, "b": 9.208, "c": 12.359}, "sites": [["U", "8f", 0, 0.1904, 0.0679], ["H", "8f", 0, 0.1007, 0.8366], ["P", "8f", 0, 0.0923, 0.3623], ["O", "8f", 0, 0.0621, 0.9094], ["O", "8f", 0, 0.0718, 0.6405], ["O", "8f", 0, 0.1571, 0.2489], ["O", "16g", 0.1723, 0.1551, 0.427]], "relaxed_in": "r²SCAN+U (U = 1 eV on uranium)", "starting_structure": "a measured one from the Crystallography Open Database"}, "values": {"electron_mass_mₑ": 20, "electron_masses_by_direction_mₑ": {"along a": 8.1, "along c": 43, "along b": "over 50"}, "electron_density_of_states_mass_mₑ": 14, "effective_density_of_conduction_states_at_300_K_per_cm3": 1.4e+21, "distance_to_the_next_conduction_band_of_its_spin_eV": 0.0, "hole_mass_mₑ": 49, "hole_masses_by_direction_mₑ": {"along b": 39, "along a": "over 50", "along c": "over 50"}, "hole_density_of_states_mass_mₑ": 22, "effective_density_of_valence_states_at_300_K_per_cm3": 2.7e+21, "distance_to_the_next_valence_band_of_its_spin_eV": 0.0}, "ground_state": {"method": "r²SCAN+U", "program": "dft", "energy_above_hull_meV_per_atom": 0, "magnetic_order": "antiferromagnetic"}, "notes_on_the_results": {"notes": ["Electrons: 8.09 mₑ along a, 42.9 along c and 4700 along b, with a harmonic mean of 20.4. Their density-of-states mass, with all bands and valleys, is 14.5 mₑ. At the edge's own wavevector, the next band of its spin lies 0.04 eV higher. Among the states within 0.1 eV of the edge, that vertical distance falls to zero.", "Holes: 38.6 mₑ along b, 53 along a and 61 along c, with a harmonic mean of 49.1. Their density-of-states mass, with all bands and valleys, is 22.4 mₑ. Two bands of one spin meet at the edge, to within 5 meV.", "The gap of these bands, 1.75 eV, is well under HSE06's, 3.26, so their edges may be other states than the real ones, or have other shapes.", "The magnetic cell is twice as large as the crystal's primitive cell. That folds the bands, so the next band can be the same one, brought from another wavevector.", "The remaining notes are on the crystal's structure and ground state.", "The ground state's band edges weren't searched for again with spin–orbit coupling, so its gap with that may be too wide."], "on_the_method": {"known_error": "We have no test on magnets or on bands as narrow as its electrons' and holes', whose masses depend strongly on the functional and the U, and whose real carriers often hop as small polarons."}}, "run_times": {"this_property": ["r²SCAN+U single point with band energies, 6 runs (64 atoms, 48 k-points, spin-polarised): from 3.7 min (bands at 20 k-points) to 17 min (bands at 160 k-points) on 16 vCPUs (Intel Xeon), summing to 58 min.", "BoltzTraP2, band interpolation and Boltzmann transport (64 atoms, 36 bands, 56 irreducible k-points): 8 s on 4 vCPUs (AMD EPYC).", "Together these used 15 vCPU-hours."]}}